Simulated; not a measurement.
{"material": "amorphous Ga₀.₈Si₀.₂O₀.₉₇N₀.₄₂ on 4H-SiC", "family": "amorphous insulators on GaN and silicon carbide", "design": {"channel": "4H-SiC", "host": "Ga", "guest": "Si", "share": 0.2, "nitrogen": 0.3}, "what": "one periodic stack of amorphous Ga₀.₈Si₀.₂O₀.₉₇N₀.₄₂ and 4H-SiC(0001), with two interfaces", "formula": "Ga40C120H24N24O56Si130", "method": "Quenched from the melt with the learned potential PET-MAD, and partly relaxed in r²SCAN with the channel's inner planes held. The barriers use this stack's line-up, HSE06 edges for the channel, and dielectric-dependent PBE0 edges for the vibrating glass. The channel is two mirrored halves, whose backs are capped with hydrogen and face each other across a gap.", "check_against_measurements": {"summary": "Barriers for holes were compared with 18 photoemission values from three groups, mostly of simple oxides on GaN. A change of insulator within one group's values was 0.63 eV off, against 1.03 eV for predicting no change, but among the metal oxides alone it was hardly better than predicting no change. Barriers for electrons failed the same check (1.6 eV off, no better than no change), and oxynitrides, the interface's own dipole and the other properties are unchecked.", "properties": {"barrier for holes": {"bar": "missed, with an error in a change of 0.63 eV, where 0.5 was allowed and predicting no change gives 1.03", "least_change_taken_as_resolved": "0.65 eV"}}, "failed": {"barrier for electrons": "an error in a change of 1.63 eV, against a bar of 0.50 and 1.60 for predicting no change"}}, "known_limit": "Against 12 measured cases on GaN and SiC, ten of this method's conduction edges were within about 0.8 eV, as often high as low. MgO's was about 3 eV too low, and that of an oxide of Al and Ti 1.5 eV too high. So a change in the barrier for electrons between insulators was no better than predicting none.", "caveats": ["By our own rule, a cell is partly crystallised if its cations' strongest Bragg peak is over half a perfect crystal's. Glassy ones have 0.15 to 0.4 of it, and some lie between.", "The hybrid's gaps of these glasses can miss those of real films by about 2 eV either way. Silica's is 9.9 eV against a measured 8.9 (Afanas'ev and Stesmans, 2000), and MgO's barriers on GaN are 2.3 eV for holes and 0.1 for electrons, against a measured 1.2 and 2.8 (Supardan and colleagues, 2019)."], "quench_ps": 13.8, "partly_crystallised": false, "strongest_bragg_peak_of_the_cations": 0.265, "barriers_ev": {"electrons": -0.423, "holes": 1.29}, "r2scan_gap_at_one_k_point_ev": 1.678, "largest_force_left_ev_angstrom": 0.051, "structure_from_learned_potential": {"lattice_angstrom": [[9.228, 5.328, 0.0], [-9.228, 5.328, 0.0], [0.0, 0.0, 46.85]], "sites_fractional": [["Si", 0.0022, 0.5047, 0.5878], ["Si", 0.1697, 0.8341, 0.5847], ["Si", 0.0021, 0.0049, 0.5856], ["Si", 0.169, 0.3371, 0.5864], ["Si", 0.3349, 0.6692, 0.5846], ["Si", 0.3334, 0.1657, 0.5846], ["Si", 0.4987, 0.4961, 0.5845], ["Si", 0.6726, 0.8258, 0.5881], ["Si", 0.4994, 0.0011, 0.5831], ["Si", 0.6659, 0.3317, 0.5842], ["Si", 0.8356, 0.6637, 0.5844], ["Si", 0.8272, 0.1625, 0.5868], ["C", 0.1667, 0.6672, 0.5712], ["C", 0.3323, 0.0004, 0.5706], ["C", 0.1676, 0.1693, 0.5725], ["C", 0.3333, 0.5, 0.5716], ["C", 0.5066, 0.8347, 0.5725], ["C", 0.4988, 0.3313, 0.571], ["C", 0.6667, 0.6623, 0.572], ["C", 0.8335, 0.9985, 0.5726], ["C", 0.6674, 0.1665, 0.571], ["C", 0.8349, 0.498, 0.5715], ["C", 0.002, 0.8369, 0.5725], ["C", 0.9989, 0.3331, 0.5745], ["Si", 0.1662, 0.6664, 0.5314], ["Si", 0.3328, 0.9999, 0.5308], ["Si", 0.1665, 0.1672, 0.5315], ["Si", 0.3328, 0.4998, 0.5313], ["Si", 0.502, 0.8336, 0.5318], ["Si", 0.4998, 0.333, 0.531], ["Si", 0.6664, 0.6662, 0.5315], ["Si", 0.8329, 0.9994, 0.5319], ["Si", 0.6674, 0.1666, 0.531], ["Si", 0.834, 0.4996, 0.5314], ["Si", 0.0004, 0.8343, 0.5315], ["Si", 0.9998, 0.3336, 0.5325], ["C", 0.1667, 0.5, 0.5179], ["C", 0.3333, 0.8333, 0.5179], ["C", 0.1667, 1.0, 0.5179], ["C", 0.3333, 0.3333, 0.5179], ["C", 0.5, 0.6667, 0.5179], ["C", 0.5, 0.1667, 0.5179], ["C", 0.6667, 0.5, 0.5179], ["C", 0.8333, 0.8333, 0.5179], ["C", 0.6667, 1.0, 0.5179], ["C", 0.8333, 0.3333, 0.5179], ["C", 0.0, 0.6667, 0.5179], ["C", 0.0, 0.1667, 0.5179], ["Si", 0.1667, 0.5, 0.4774], ["Si", 0.3333, 0.8333, 0.4774], ["Si", 0.1667, 1.0, 0.4774], ["Si", 0.3333, 0.3333, 0.4774], ["Si", 0.5, 0.6667, 0.4774], ["Si", 0.5, 0.1667, 0.4774], ["Si", 0.6667, 0.5, 0.4774], ["Si", 0.8333, 0.8333, 0.4774], ["Si", 0.6667, 1.0, 0.4774], ["Si", 0.8333, 0.3333, 0.4774], ["Si", 0.0, 0.6667, 0.4774], ["Si", 0.0, 0.1667, 0.4774], ["C", 0.1667, 0.6667, 0.464], ["C", 0.3333, 0.0, 0.464], ["C", 0.1667, 0.1667, 0.464], ["C", 0.3333, 0.5, 0.464], ["C", 0.5, 0.8333, 0.464], ["C", 0.5, 0.3333, 0.464], ["C", 0.6667, 0.6667, 0.464], ["C", 0.8333, 0.0, 0.464], ["C", 0.6667, 0.1667, 0.464], ["C", 0.8333, 0.5, 0.464], ["C", 0.0, 0.8333, 0.464], ["C", 0.0, 0.3333, 0.464], ["Si", 0.1667, 0.6667, 0.4237], ["Si", 0.3333, 0.0, 0.4237], ["Si", 0.1667, 0.1667, 0.4237], ["Si", 0.3333, 0.5, 0.4237], ["Si", 0.5, 0.8333, 0.4237], ["Si", 0.5, 0.3333, 0.4237], ["Si", 0.6667, 0.6667, 0.4237], ["Si", 0.8333, 0.0, 0.4237], ["Si", 0.6667, 0.1667, 0.4237], ["Si", 0.8333, 0.5, 0.4237], ["Si", 0.0, 0.8333, 0.4237], ["Si", 0.0, 0.3333, 0.4237], ["C", 1.0, 0.5, 0.4104], ["C", 0.1667, 0.8333, 0.4104], ["C", 0.0, 0.0, 0.4104], ["C", 0.1667, 0.3333, 0.4104], ["C", 0.3333, 0.6667, 0.4104], ["C", 0.3333, 0.1667, 0.4104], ["C", 0.5, 0.5, 0.4104], ["C", 0.6667, 0.8333, 0.4104], ["C", 0.5, 1.0, 0.4104], ["C", 0.6667, 0.3333, 0.4104], ["C", 0.8333, 0.6667, 0.4104], ["C", 0.8333, 0.1667, 0.4104], ["Si", 1.0, 0.5, 0.37], ["Si", 0.1667, 0.8333, 0.37], ["Si", 0.0, 0.0, 0.37], ["Si", 0.1667, 0.3333, 0.37], ["Si", 0.3333, 0.6667, 0.37], ["Si", 0.3333, 0.1667, 0.37], ["Si", 0.5, 0.5, 0.37], ["Si", 0.6667, 0.8333, 0.37], ["Si", 0.5, 1.0, 0.37], ["Si", 0.6667, 0.3333, 0.37], ["Si", 0.8333, 0.6667, 0.37], ["Si", 0.8333, 0.1667, 0.37], ["C", 0.1667, 0.6667, 0.3565], ["C", 0.3333, 0.0, 0.3565], ["C", 0.1667, 0.1667, 0.3565], ["C", 0.3333, 0.5, 0.3565], ["C", 0.5, 0.8333, 0.3565], ["C", 0.5, 0.3333, 0.3565], ["C", 0.6667, 0.6667, 0.3565], ["C", 0.8333, 0.0, 0.3565], ["C", 0.6667, 0.1667, 0.3565], ["C", 0.8333, 0.5, 0.3565], ["C", 0.0, 0.8333, 0.3565], ["C", 0.0, 0.3333, 0.3565], ["H", 0.1667, 0.6667, 0.3337], ["H", 0.3333, 0.0, 0.3337], ["H", 0.1667, 0.1667, 0.3337], ["H", 0.3333, 0.5, 0.3337], ["H", 0.5, 0.8333, 0.3337], ["H", 0.5, 0.3333, 0.3337], ["H", 0.6667, 0.6667, 0.3337], ["H", 0.8333, 0.0, 0.3337], ["H", 0.6667, 0.1667, 0.3337], ["H", 0.8333, 0.5, 0.3337], ["H", 0.0, 0.8333, 0.3337], ["H", 0.0, 0.3333, 0.3337], ["Si", 0.0011, 0.5048, 0.9995], ["Si", 0.1661, 0.8401, 0.0001], ["Si", 0.0002, 0.0065, 0.0014], ["Si", 0.168, 0.3378, 0.0005], ["Si", 0.3343, 0.666, 0.9991], ["Si", 0.3307, 0.1675, 0.0005], ["Si", 0.4959, 0.5008, 0.0006], ["Si", 0.6661, 0.8361, 0.9997], ["Si", 0.5024, 0.0051, 0.9993], ["Si", 0.6666, 0.3373, 0.0006], ["Si", 0.8314, 0.6692, 0.0009], ["Si", 0.8349, 0.1717, 0.0017], ["C", 0.1686, 0.6726, 0.012], ["C", 0.3339, 0.0022, 0.0131], ["C", 0.1669, 0.1702, 0.0142], ["C", 0.3324, 0.5022, 0.0145], ["C", 0.4992, 0.8358, 0.0123], ["C", 0.4987, 0.3339, 0.0132], ["C", 0.665, 0.6685, 0.0137], ["C", 0.8328, 0.0032, 0.0139], ["C", 0.6675, 0.171, 0.0137], ["C", 0.8334, 0.5028, 0.0135], ["C", 0.9994, 0.837, 0.0136], ["C", 0.0011, 0.3383, 0.0136], ["Si", 0.1673, 0.668, 0.0533], ["Si", 0.3333, 0.9999, 0.0537], ["Si", 0.1668, 0.1675, 0.0541], ["Si", 0.3332, 0.5004, 0.0541], ["Si", 0.4996, 0.8334, 0.0532], ["Si", 0.4996, 0.3333, 0.0538], ["Si", 0.6662, 0.667, 0.0538], ["Si", 0.8333, 0.0003, 0.0541], ["Si", 0.6668, 0.1675, 0.054], ["Si", 0.8333, 0.5003, 0.0538], ["Si", 0.9999, 0.8339, 0.054], ["Si", 0.0004, 0.3345, 0.0539], ["C", 0.1667, 0.5, 0.0671], ["C", 0.3333, 0.8333, 0.0671], ["C", 0.1667, 1.0, 0.0671], ["C", 0.3333, 0.3333, 0.0671], ["C", 0.5, 0.6667, 0.0671], ["C", 0.5, 0.1667, 0.0671], ["C", 0.6667, 0.5, 0.0671], ["C", 0.8333, 0.8333, 0.0671], ["C", 0.6667, 1.0, 0.0671], ["C", 0.8333, 0.3333, 0.0671], ["C", 0.0, 0.6667, 0.0671], ["C", 0.0, 0.1667, 0.0671], ["Si", 0.1667, 0.5, 0.1075], ["Si", 0.3333, 0.8333, 0.1075], ["Si", 0.1667, 1.0, 0.1075], ["Si", 0.3333, 0.3333, 0.1075], ["Si", 0.5, 0.6667, 0.1075], ["Si", 0.5, 0.1667, 0.1075], ["Si", 0.6667, 0.5, 0.1075], ["Si", 0.8333, 0.8333, 0.1075], ["Si", 0.6667, 1.0, 0.1075], ["Si", 0.8333, 0.3333, 0.1075], ["Si", 0.0, 0.6667, 0.1075], ["Si", 0.0, 0.1667, 0.1075], ["C", 0.1667, 0.6667, 0.1209], ["C", 0.3333, 0.0, 0.1209], ["C", 0.1667, 0.1667, 0.1209], ["C", 0.3333, 0.5, 0.1209], ["C", 0.5, 0.8333, 0.1209], ["C", 0.5, 0.3333, 0.1209], ["C", 0.6667, 0.6667, 0.1209], ["C", 0.8333, 0.0, 0.1209], ["C", 0.6667, 0.1667, 0.1209], ["C", 0.8333, 0.5, 0.1209], ["C", 0.0, 0.8333, 0.1209], ["C", 0.0, 0.3333, 0.1209], ["Si", 0.1667, 0.6667, 0.1612], ["Si", 0.3333, 0.0, 0.1612], ["Si", 0.1667, 0.1667, 0.1612], ["Si", 0.3333, 0.5, 0.1612], ["Si", 0.5, 0.8333, 0.1612], ["Si", 0.5, 0.3333, 0.1612], ["Si", 0.6667, 0.6667, 0.1612], ["Si", 0.8333, 0.0, 0.1612], ["Si", 0.6667, 0.1667, 0.1612], ["Si", 0.8333, 0.5, 0.1612], ["Si", 0.0, 0.8333, 0.1612], ["Si", 0.0, 0.3333, 0.1612], ["C", 1.0, 0.5, 0.1745], ["C", 0.1667, 0.8333, 0.1745], ["C", 0.0, 0.0, 0.1745], ["C", 0.1667, 0.3333, 0.1745], ["C", 0.3333, 0.6667, 0.1745], ["C", 0.3333, 0.1667, 0.1745], ["C", 0.5, 0.5, 0.1745], ["C", 0.6667, 0.8333, 0.1745], ["C", 0.5, 1.0, 0.1745], ["C", 0.6667, 0.3333, 0.1745], ["C", 0.8333, 0.6667, 0.1745], ["C", 0.8333, 0.1667, 0.1745], ["Si", 1.0, 0.5, 0.215], ["Si", 0.1667, 0.8333, 0.215], ["Si", 0.0, 0.0, 0.215], ["Si", 0.1667, 0.3333, 0.215], ["Si", 0.3333, 0.6667, 0.215], ["Si", 0.3333, 0.1667, 0.215], ["Si", 0.5, 0.5, 0.215], ["Si", 0.6667, 0.8333, 0.215], ["Si", 0.5, 1.0, 0.215], ["Si", 0.6667, 0.3333, 0.215], ["Si", 0.8333, 0.6667, 0.215], ["Si", 0.8333, 0.1667, 0.215], ["C", 0.1667, 0.6667, 0.2284], ["C", 0.3333, 0.0, 0.2284], ["C", 0.1667, 0.1667, 0.2284], ["C", 0.3333, 0.5, 0.2284], ["C", 0.5, 0.8333, 0.2284], ["C", 0.5, 0.3333, 0.2284], ["C", 0.6667, 0.6667, 0.2284], ["C", 0.8333, 0.0, 0.2284], ["C", 0.6667, 0.1667, 0.2284], ["C", 0.8333, 0.5, 0.2284], ["C", 0.0, 0.8333, 0.2284], ["C", 0.0, 0.3333, 0.2284], ["H", 0.1667, 0.6667, 0.2513], ["H", 0.3333, 0.0, 0.2513], ["H", 0.1667, 0.1667, 0.2513], ["H", 0.3333, 0.5, 0.2513], ["H", 0.5, 0.8333, 0.2513], ["H", 0.5, 0.3333, 0.2513], ["H", 0.6667, 0.6667, 0.2513], ["H", 0.8333, 0.0, 0.2513], ["H", 0.6667, 0.1667, 0.2513], ["H", 0.8333, 0.5, 0.2513], ["H", 0.0, 0.8333, 0.2513], ["H", 0.0, 0.3333, 0.2513], ["O", 0.2251, 0.7677, 0.6688], ["O", 0.1308, 0.5994, 0.7134], ["Ga", 0.6728, 0.1747, 0.9478], ["Ga", 0.0105, 0.2029, 0.9454], ["Ga", 0.5111, 0.5002, 0.6913], ["O", 0.8282, 0.8998, 0.7647], ["Ga", 0.9711, 0.7606, 0.708], ["O", 0.6597, 0.9109, 0.7183], ["N", 0.7239, 0.1844, 0.805], ["O", 0.5173, 0.0258, 0.9649], ["O", 0.8382, 0.1799, 0.9662], ["N", 0.935, 0.7248, 0.6705], ["Ga", 0.7238, 0.7897, 0.7311], ["Ga", 0.3586, 0.5323, 0.638], ["O", 0.3661, 0.428, 0.7232], ["N", 0.3174, 0.6797, 0.8209], ["Si", 0.8481, 0.2182, 0.8912], ["N", 0.9793, 0.6665, 0.9071], ["Ga", 0.5081, 0.3165, 0.6427], ["N", 0.1384, 0.6851, 0.7796], ["Ga", 0.4017, 0.7818, 0.8554], ["O", 0.664, 0.703, 0.6938], ["O", 0.7186, 0.2043, 0.9115], ["O", 0.926, 0.3862, 0.8779], ["Ga", 0.9402, 0.0176, 0.8257], ["O", 0.6653, 0.3397, 0.9645], ["Ga", 0.3625, 0.8348, 0.6394], ["O", 0.8524, 0.6604, 0.6186], ["O", 0.4895, 0.4834, 0.6199], ["O", 0.9209, 0.1534, 0.72], ["Ga", 0.6678, 0.7777, 0.7885], ["N", 0.0748, 0.0689, 0.8542], ["Ga", 0.9196, 0.2626, 0.7883], ["Ga", 0.2545, 0.2397, 0.8488], ["N", 0.0073, 0.0144, 0.9636], ["O", 0.1897, 0.3469, 0.6228], ["O", 0.0016, 0.1425, 0.7936], ["O", 0.783, 0.1441, 0.8596], ["Ga", 0.5919, 0.1889, 0.7759], ["O", 0.6475, 0.3112, 0.6185], ["O", 0.5359, 0.9251, 0.6621], ["Ga", 0.2595, 0.0027, 0.7495], ["O", 0.6178, 0.4251, 0.7161], ["N", 0.481, 0.4912, 0.9642], ["O", 0.3061, 0.4157, 0.7885], ["N", 0.7128, 0.8228, 0.6249], ["Ga", 0.5395, 0.9456, 0.7414], ["Ga", 0.5595, 0.4, 0.8151], ["O", 0.4004, 0.8169, 0.7142], ["N", 0.3649, 0.3091, 0.6701], ["O", 0.0043, 0.5178, 0.9649], ["O", 0.4157, 0.5995, 0.6745], ["O", 0.6821, 0.5539, 0.9108], ["O", 0.2437, 0.6379, 0.8828], ["N", 0.9066, 0.6435, 0.7429], ["O", 0.8755, 0.7045, 0.8068], ["O", 0.0069, 0.5215, 0.6224], ["Ga", 0.6372, 0.1159, 0.6431], ["O", 0.7474, 0.4488, 0.8349], ["N", 0.7349, 0.8884, 0.8251], ["N", 0.8283, 0.6691, 0.9636], ["O", 0.3287, 0.1704, 0.6203], ["Ga", 0.9898, 0.6578, 0.9458], ["N", 0.8112, 0.6989, 0.8623], ["O", 0.4791, 0.9631, 0.8429], ["O", 0.5342, 0.8414, 0.7765], ["Si", 0.3446, 0.5508, 0.8832], ["Ga", 0.8315, 0.8448, 0.9488], ["Ga", 0.6529, 0.7228, 0.8517], ["Si", 0.832, 0.9954, 0.6346], ["O", 0.9326, 0.9195, 0.7157], ["O", 0.3067, 0.1419, 0.9656], ["Ga", 0.0511, 0.5829, 0.8823], ["Si", 0.8324, 0.6825, 0.8973], ["Si", 0.8441, 0.2531, 0.7276], ["O", 0.6779, 0.8441, 0.9652], ["N", 0.1748, 0.3463, 0.9639], ["N", 0.5794, 0.3616, 0.7766], ["N", 0.4168, 0.0001, 0.7667], ["O", 0.18, 0.8358, 0.6197], ["N", 0.3393, 0.6726, 0.6203], ["N", 0.9522, 0.1605, 0.908], ["O", 0.8293, 0.9946, 0.6695], ["O", 0.2022, 0.1378, 0.7385], ["O", 0.8438, 0.3424, 0.7001], ["Ga", 0.0159, 0.0365, 0.8924], ["O", 0.5624, 0.583, 0.8208], ["Ga", 0.8188, 0.3179, 0.8379], ["Si", 0.3311, 0.4932, 0.9502], ["O", 0.6776, 0.1524, 0.7414], ["Ga", 0.2663, 0.2494, 0.7051], ["Ga", 0.6452, 0.5037, 0.9475], ["O", 0.0958, 0.1462, 0.6817], ["Ga", 0.3514, 0.8128, 0.788], ["N", 0.2865, 0.4235, 0.8573], ["Ga", 0.1168, 0.5879, 0.8144], ["Ga", 0.3556, 0.5206, 0.8211], ["Ga", 0.4331, 0.4606, 0.7599], ["Ga", 0.7045, 0.3781, 0.6873], ["O", 0.1497, 0.8565, 0.9632], ["O", 0.0225, 0.6382, 0.8446], ["N", 0.6186, 0.6344, 0.7587], ["N", 0.505, 0.7065, 0.8753], ["Ga", 0.1991, 0.201, 0.6441], ["O", 0.4164, 0.2527, 0.8348], ["O", 0.1597, 0.0357, 0.9161], ["Si", 0.238, 0.7606, 0.7029], ["N", 0.8017, 0.1305, 0.6237], ["Si", 0.1632, 0.0164, 0.9495], ["Si", 0.9366, 0.0504, 0.6962], ["Ga", 0.764, 0.6915, 0.6506], ["Ga", 0.655, 0.0169, 0.8281], ["Ga", 0.0374, 0.5549, 0.7469], ["O", 0.4801, 0.0084, 0.6177], ["O", 0.3345, 0.6393, 0.9645], ["Ga", 0.9995, 0.7516, 0.7764], ["O", 0.5791, 0.21, 0.6681], ["N", 0.9416, 0.3599, 0.755], ["Ga", 0.7059, 0.5137, 0.7506], ["O", 0.652, 0.4911, 0.6627], ["O", 0.8614, 0.8447, 0.9099], ["O", 0.9998, 0.393, 0.8195], ["O", 0.3286, 0.4905, 0.9159], ["O", 0.0034, 0.0368, 0.6227], ["Ga", 0.0306, 0.6842, 0.6419], ["Si", 0.8649, 0.6271, 0.8367], ["Ga", 0.018, 0.0462, 0.7603], ["O", 0.1802, 0.8668, 0.7185], ["O", 0.1089, 0.9494, 0.7766], ["Ga", 0.5432, 0.7967, 0.6866]]}, "structure_after_r2scan": {"lattice_angstrom": [[9.228, 5.328, 0.0], [-9.228, 5.328, 0.0], [0.0, 0.0, 46.85]], "sites_fractional": [["Si", 0.0015, 0.5025, 0.5872], ["Si", 0.1685, 0.8318, 0.5844], ["Si", 0.0014, 0.0029, 0.5851], ["Si", 0.1683, 0.335, 0.5859], ["Si", 0.3343, 0.6674, 0.5841], ["Si", 0.3327, 0.1642, 0.5842], ["Si", 0.4983, 0.4946, 0.5842], ["Si", 0.6717, 0.8238, 0.5877], ["Si", 0.4981, 0.9992, 0.5829], ["Si", 0.665, 0.3299, 0.5839], ["Si", 0.8346, 0.6617, 0.5843], ["Si", 0.8263, 0.1605, 0.5865], ["C", 0.1662, 0.6656, 0.5709], ["C", 0.3313, 0.9987, 0.5705], ["C", 0.1669, 0.1675, 0.5721], ["C", 0.3328, 0.4984, 0.5714], ["C", 0.5056, 0.8336, 0.5721], ["C", 0.4984, 0.33, 0.5708], ["C", 0.666, 0.6605, 0.5717], ["C", 0.8331, 0.9971, 0.5723], ["C", 0.6665, 0.1648, 0.5709], ["C", 0.834, 0.4963, 0.5713], ["C", 0.001, 0.835, 0.5724], ["C", 0.9982, 0.3311, 0.5743], ["Si", 0.1661, 0.6662, 0.5313], ["Si", 0.3326, 0.9996, 0.5308], ["Si", 0.1664, 0.1669, 0.5314], ["Si", 0.3328, 0.4995, 0.5313], ["Si", 0.502, 0.8335, 0.5317], ["Si", 0.4997, 0.3328, 0.5309], ["Si", 0.6662, 0.6657, 0.5314], ["Si", 0.8328, 0.9992, 0.5317], ["Si", 0.6673, 0.1664, 0.531], ["Si", 0.8337, 0.4991, 0.5314], ["Si", 0.0002, 0.834, 0.5315], ["Si", 0.9995, 0.3331, 0.5324], ["C", 0.1667, 0.5, 0.5179], ["C", 0.3333, 0.8333, 0.5179], ["C", 0.1667, 1.0, 0.5179], ["C", 0.3333, 0.3333, 0.5179], ["C", 0.5, 0.6667, 0.5179], ["C", 0.5, 0.1667, 0.5179], ["C", 0.6667, 0.5, 0.5179], ["C", 0.8333, 0.8333, 0.5179], ["C", 0.6667, 1.0, 0.5179], ["C", 0.8333, 0.3333, 0.5179], ["C", 0.0, 0.6667, 0.5179], ["C", 0.0, 0.1667, 0.5179], ["Si", 0.1667, 0.5, 0.4774], ["Si", 0.3333, 0.8333, 0.4774], ["Si", 0.1667, 1.0, 0.4774], ["Si", 0.3333, 0.3333, 0.4774], ["Si", 0.5, 0.6667, 0.4774], ["Si", 0.5, 0.1667, 0.4774], ["Si", 0.6667, 0.5, 0.4774], ["Si", 0.8333, 0.8333, 0.4774], ["Si", 0.6667, 1.0, 0.4774], ["Si", 0.8333, 0.3333, 0.4774], ["Si", 0.0, 0.6667, 0.4774], ["Si", 0.0, 0.1667, 0.4774], ["C", 0.1667, 0.6667, 0.464], ["C", 0.3333, 0.0, 0.464], ["C", 0.1667, 0.1667, 0.464], ["C", 0.3333, 0.5, 0.464], ["C", 0.5, 0.8333, 0.464], ["C", 0.5, 0.3333, 0.464], ["C", 0.6667, 0.6667, 0.464], ["C", 0.8333, 0.0, 0.464], ["C", 0.6667, 0.1667, 0.464], ["C", 0.8333, 0.5, 0.464], ["C", 0.0, 0.8333, 0.464], ["C", 0.0, 0.3333, 0.464], ["Si", 0.1667, 0.6667, 0.4237], ["Si", 0.3333, 0.0, 0.4237], ["Si", 0.1667, 0.1667, 0.4237], ["Si", 0.3333, 0.5, 0.4237], ["Si", 0.5, 0.8333, 0.4237], ["Si", 0.5, 0.3333, 0.4237], ["Si", 0.6667, 0.6667, 0.4237], ["Si", 0.8333, 0.0, 0.4237], ["Si", 0.6667, 0.1667, 0.4237], ["Si", 0.8333, 0.5, 0.4237], ["Si", 0.0, 0.8333, 0.4237], ["Si", 0.0, 0.3333, 0.4237], ["C", 1.0, 0.5, 0.4104], ["C", 0.1667, 0.8333, 0.4104], ["C", 0.0, 0.0, 0.4104], ["C", 0.1667, 0.3333, 0.4104], ["C", 0.3333, 0.6667, 0.4104], ["C", 0.3333, 0.1667, 0.4104], ["C", 0.5, 0.5, 0.4104], ["C", 0.6667, 0.8333, 0.4104], ["C", 0.5, 1.0, 0.4104], ["C", 0.6667, 0.3333, 0.4104], ["C", 0.8333, 0.6667, 0.4104], ["C", 0.8333, 0.1667, 0.4104], ["Si", 1.0, 0.5, 0.37], ["Si", 0.1667, 0.8333, 0.37], ["Si", 0.0, 0.0, 0.37], ["Si", 0.1667, 0.3333, 0.37], ["Si", 0.3333, 0.6667, 0.37], ["Si", 0.3333, 0.1667, 0.37], ["Si", 0.5, 0.5, 0.37], ["Si", 0.6667, 0.8333, 0.37], ["Si", 0.5, 1.0, 0.37], ["Si", 0.6667, 0.3333, 0.37], ["Si", 0.8333, 0.6667, 0.37], ["Si", 0.8333, 0.1667, 0.37], ["C", 0.1667, 0.6667, 0.3565], ["C", 0.3333, 0.0, 0.3565], ["C", 0.1667, 0.1667, 0.3565], ["C", 0.3333, 0.5, 0.3565], ["C", 0.5, 0.8333, 0.3565], ["C", 0.5, 0.3333, 0.3565], ["C", 0.6667, 0.6667, 0.3565], ["C", 0.8333, 0.0, 0.3565], ["C", 0.6667, 0.1667, 0.3565], ["C", 0.8333, 0.5, 0.3565], ["C", 0.0, 0.8333, 0.3565], ["C", 0.0, 0.3333, 0.3565], ["H", 0.1667, 0.6667, 0.3337], ["H", 0.3333, 0.0, 0.3337], ["H", 0.1667, 0.1667, 0.3337], ["H", 0.3333, 0.5, 0.3337], ["H", 0.5, 0.8333, 0.3337], ["H", 0.5, 0.3333, 0.3337], ["H", 0.6667, 0.6667, 0.3337], ["H", 0.8333, 0.0, 0.3337], ["H", 0.6667, 0.1667, 0.3337], ["H", 0.8333, 0.5, 0.3337], ["H", 0.0, 0.8333, 0.3337], ["H", 0.0, 0.3333, 0.3337], ["Si", 0.0004, 0.5024, 0.9992], ["Si", 0.1658, 0.8376, 0.0001], ["Si", 0.9999, 0.0043, 0.0012], ["Si", 0.1673, 0.3358, 0.0003], ["Si", 0.3338, 0.6639, 0.9987], ["Si", 0.3303, 0.1654, 0.0002], ["Si", 0.4957, 0.4994, 0.0003], ["Si", 0.6657, 0.8348, 0.9993], ["Si", 0.5016, 0.0028, 0.9989], ["Si", 0.6661, 0.3349, 0.0003], ["Si", 0.8307, 0.6668, 0.0007], ["Si", 0.8344, 0.1699, 0.0014], ["C", 0.1683, 0.6704, 0.0118], ["C", 0.3336, 0.0004, 0.013], ["C", 0.1667, 0.1686, 0.014], ["C", 0.3321, 0.5006, 0.0143], ["C", 0.4985, 0.8339, 0.0119], ["C", 0.4985, 0.3324, 0.0129], ["C", 0.6646, 0.6671, 0.0134], ["C", 0.8325, 0.0018, 0.0137], ["C", 0.667, 0.1689, 0.0134], ["C", 0.8329, 0.5008, 0.0133], ["C", 0.9989, 0.835, 0.0135], ["C", 0.0006, 0.3364, 0.0134], ["Si", 0.1674, 0.6676, 0.0532], ["Si", 0.3333, 0.9995, 0.0536], ["Si", 0.1667, 0.1672, 0.054], ["Si", 0.3332, 0.5001, 0.054], ["Si", 0.4994, 0.833, 0.053], ["Si", 0.4995, 0.3329, 0.0536], ["Si", 0.666, 0.6667, 0.0536], ["Si", 0.8332, 0.0001, 0.0539], ["Si", 0.6667, 0.1671, 0.0538], ["Si", 0.8331, 0.4998, 0.0537], ["Si", 0.9997, 0.8335, 0.0539], ["Si", 0.0002, 0.3341, 0.0537], ["C", 0.1667, 0.5, 0.0671], ["C", 0.3333, 0.8333, 0.0671], ["C", 0.1667, 1.0, 0.0671], ["C", 0.3333, 0.3333, 0.0671], ["C", 0.5, 0.6667, 0.0671], ["C", 0.5, 0.1667, 0.0671], ["C", 0.6667, 0.5, 0.0671], ["C", 0.8333, 0.8333, 0.0671], ["C", 0.6667, 1.0, 0.0671], ["C", 0.8333, 0.3333, 0.0671], ["C", 0.0, 0.6667, 0.0671], ["C", 0.0, 0.1667, 0.0671], ["Si", 0.1667, 0.5, 0.1075], ["Si", 0.3333, 0.8333, 0.1075], ["Si", 0.1667, 1.0, 0.1075], ["Si", 0.3333, 0.3333, 0.1075], ["Si", 0.5, 0.6667, 0.1075], ["Si", 0.5, 0.1667, 0.1075], ["Si", 0.6667, 0.5, 0.1075], ["Si", 0.8333, 0.8333, 0.1075], ["Si", 0.6667, 1.0, 0.1075], ["Si", 0.8333, 0.3333, 0.1075], ["Si", 0.0, 0.6667, 0.1075], ["Si", 0.0, 0.1667, 0.1075], ["C", 0.1667, 0.6667, 0.1209], ["C", 0.3333, 0.0, 0.1209], ["C", 0.1667, 0.1667, 0.1209], ["C", 0.3333, 0.5, 0.1209], ["C", 0.5, 0.8333, 0.1209], ["C", 0.5, 0.3333, 0.1209], ["C", 0.6667, 0.6667, 0.1209], ["C", 0.8333, 0.0, 0.1209], ["C", 0.6667, 0.1667, 0.1209], ["C", 0.8333, 0.5, 0.1209], ["C", 0.0, 0.8333, 0.1209], ["C", 0.0, 0.3333, 0.1209], ["Si", 0.1667, 0.6667, 0.1612], ["Si", 0.3333, 0.0, 0.1612], ["Si", 0.1667, 0.1667, 0.1612], ["Si", 0.3333, 0.5, 0.1612], ["Si", 0.5, 0.8333, 0.1612], ["Si", 0.5, 0.3333, 0.1612], ["Si", 0.6667, 0.6667, 0.1612], ["Si", 0.8333, 0.0, 0.1612], ["Si", 0.6667, 0.1667, 0.1612], ["Si", 0.8333, 0.5, 0.1612], ["Si", 0.0, 0.8333, 0.1612], ["Si", 0.0, 0.3333, 0.1612], ["C", 1.0, 0.5, 0.1745], ["C", 0.1667, 0.8333, 0.1745], ["C", 0.0, 0.0, 0.1745], ["C", 0.1667, 0.3333, 0.1745], ["C", 0.3333, 0.6667, 0.1745], ["C", 0.3333, 0.1667, 0.1745], ["C", 0.5, 0.5, 0.1745], ["C", 0.6667, 0.8333, 0.1745], ["C", 0.5, 1.0, 0.1745], ["C", 0.6667, 0.3333, 0.1745], ["C", 0.8333, 0.6667, 0.1745], ["C", 0.8333, 0.1667, 0.1745], ["Si", 1.0, 0.5, 0.215], ["Si", 0.1667, 0.8333, 0.215], ["Si", 0.0, 0.0, 0.215], ["Si", 0.1667, 0.3333, 0.215], ["Si", 0.3333, 0.6667, 0.215], ["Si", 0.3333, 0.1667, 0.215], ["Si", 0.5, 0.5, 0.215], ["Si", 0.6667, 0.8333, 0.215], ["Si", 0.5, 1.0, 0.215], ["Si", 0.6667, 0.3333, 0.215], ["Si", 0.8333, 0.6667, 0.215], ["Si", 0.8333, 0.1667, 0.215], ["C", 0.1667, 0.6667, 0.2284], ["C", 0.3333, 0.0, 0.2284], ["C", 0.1667, 0.1667, 0.2284], ["C", 0.3333, 0.5, 0.2284], ["C", 0.5, 0.8333, 0.2284], ["C", 0.5, 0.3333, 0.2284], ["C", 0.6667, 0.6667, 0.2284], ["C", 0.8333, 0.0, 0.2284], ["C", 0.6667, 0.1667, 0.2284], ["C", 0.8333, 0.5, 0.2284], ["C", 0.0, 0.8333, 0.2284], ["C", 0.0, 0.3333, 0.2284], ["H", 0.1667, 0.6667, 0.2513], ["H", 0.3333, 0.0, 0.2513], ["H", 0.1667, 0.1667, 0.2513], ["H", 0.3333, 0.5, 0.2513], ["H", 0.5, 0.8333, 0.2513], ["H", 0.5, 0.3333, 0.2513], ["H", 0.6667, 0.6667, 0.2513], ["H", 0.8333, 0.0, 0.2513], ["H", 0.6667, 0.1667, 0.2513], ["H", 0.8333, 0.5, 0.2513], ["H", 0.0, 0.8333, 0.2513], ["H", 0.0, 0.3333, 0.2513], ["O", 0.2227, 0.7587, 0.6687], ["O", 0.1228, 0.5893, 0.7129], ["Ga", 0.6719, 0.1701, 0.9477], ["Ga", 0.0092, 0.1952, 0.9458], ["Ga", 0.5067, 0.4921, 0.6905], ["O", 0.8238, 0.8896, 0.7641], ["Ga", 0.9681, 0.7494, 0.708], ["O", 0.6557, 0.9004, 0.718], ["N", 0.7247, 0.1699, 0.8054], ["O", 0.5152, 0.0218, 0.9644], ["O", 0.8378, 0.177, 0.9658], ["N", 0.9346, 0.7207, 0.6701], ["Ga", 0.7221, 0.7808, 0.7305], ["Ga", 0.3548, 0.5272, 0.6373], ["O", 0.3558, 0.4222, 0.7219], ["N", 0.315, 0.6728, 0.8211], ["Si", 0.8484, 0.2092, 0.8914], ["N", 0.977, 0.66, 0.907], ["Ga", 0.5061, 0.3103, 0.6422], ["N", 0.1342, 0.6726, 0.7792], ["Ga", 0.3971, 0.7736, 0.856], ["O", 0.6617, 0.6939, 0.6935], ["O", 0.7161, 0.1923, 0.9112], ["O", 0.9239, 0.3765, 0.8777], ["Ga", 0.9352, 0.0051, 0.8263], ["O", 0.6653, 0.3361, 0.964], ["Ga", 0.3594, 0.83, 0.6391], ["O", 0.8508, 0.6554, 0.6184], ["O", 0.4877, 0.4804, 0.6195], ["O", 0.9168, 0.1428, 0.7195], ["Ga", 0.6644, 0.7676, 0.7881], ["N", 0.0709, 0.0568, 0.8544], ["Ga", 0.9193, 0.2515, 0.7885], ["Ga", 0.2495, 0.2285, 0.8491], ["N", 0.0067, 0.0106, 0.9632], ["O", 0.1887, 0.3426, 0.6223], ["O", 0.9992, 0.129, 0.7937], ["O", 0.7869, 0.1332, 0.8599], ["Ga", 0.5919, 0.1745, 0.777], ["O", 0.6463, 0.3083, 0.6182], ["O", 0.5336, 0.9178, 0.6618], ["Ga", 0.2574, 0.9929, 0.7498], ["O", 0.6059, 0.4123, 0.716], ["N", 0.4812, 0.4898, 0.9637], ["O", 0.2957, 0.4197, 0.7872], ["N", 0.7151, 0.8194, 0.6242], ["Ga", 0.535, 0.9323, 0.7416], ["Ga", 0.5567, 0.3883, 0.8143], ["O", 0.3958, 0.8045, 0.7141], ["N", 0.3616, 0.3019, 0.6698], ["O", 0.0032, 0.5141, 0.9645], ["O", 0.4152, 0.5943, 0.6735], ["O", 0.6792, 0.5447, 0.9105], ["O", 0.2397, 0.6276, 0.8825], ["N", 0.8982, 0.6296, 0.7425], ["O", 0.8686, 0.6875, 0.8066], ["O", 0.0077, 0.5181, 0.6217], ["Ga", 0.6351, 0.1085, 0.6431], ["O", 0.7443, 0.4357, 0.8352], ["N", 0.731, 0.875, 0.8248], ["N", 0.8272, 0.6656, 0.9632], ["O", 0.3274, 0.1681, 0.6198], ["Ga", 0.9884, 0.6545, 0.9459], ["N", 0.8084, 0.6881, 0.8621], ["O", 0.4787, 0.9553, 0.8434], ["O", 0.5257, 0.8225, 0.7755], ["Si", 0.3409, 0.5409, 0.8832], ["Ga", 0.8305, 0.8403, 0.9487], ["Ga", 0.6487, 0.7093, 0.8514], ["Si", 0.8311, 0.9912, 0.6344], ["O", 0.9299, 0.9096, 0.7153], ["O", 0.3059, 0.1389, 0.9653], ["Ga", 0.0472, 0.5737, 0.8826], ["Si", 0.8293, 0.6742, 0.8972], ["Si", 0.8399, 0.2408, 0.7279], ["O", 0.678, 0.8423, 0.9647], ["N", 0.1737, 0.3429, 0.9636], ["N", 0.5875, 0.348, 0.7773], ["N", 0.4143, 0.988, 0.7668], ["O", 0.1786, 0.8314, 0.6195], ["N", 0.3407, 0.6704, 0.6198], ["N", 0.9554, 0.1548, 0.908], ["O", 0.8275, 0.9878, 0.6693], ["O", 0.1986, 0.1267, 0.7381], ["O", 0.8344, 0.3293, 0.7007], ["Ga", 0.0145, 0.0271, 0.8928], ["O", 0.5574, 0.5704, 0.8202], ["Ga", 0.8178, 0.3064, 0.838], ["Si", 0.3297, 0.489, 0.9502], ["O", 0.6759, 0.1384, 0.7422], ["Ga", 0.2626, 0.24, 0.7048], ["Ga", 0.6446, 0.4994, 0.9475], ["O", 0.0933, 0.1377, 0.6814], ["Ga", 0.3476, 0.8021, 0.7882], ["N", 0.2832, 0.4132, 0.8572], ["Ga", 0.1144, 0.5783, 0.8146], ["Ga", 0.3524, 0.5126, 0.8215], ["Ga", 0.4176, 0.4749, 0.758], ["Ga", 0.6959, 0.3665, 0.6879], ["O", 0.1487, 0.8528, 0.9631], ["O", 0.0194, 0.6276, 0.8447], ["N", 0.6129, 0.6245, 0.7578], ["N", 0.5003, 0.6939, 0.8743], ["Ga", 0.1968, 0.1956, 0.6438], ["O", 0.4047, 0.2408, 0.8321], ["O", 0.1591, 0.0268, 0.9161], ["Si", 0.2338, 0.7505, 0.7029], ["N", 0.798, 0.1238, 0.6232], ["Si", 0.1629, 0.0119, 0.9496], ["Si", 0.9348, 0.041, 0.696], ["Ga", 0.763, 0.6851, 0.6505], ["Ga", 0.6551, 0.0056, 0.8295], ["Ga", 0.0309, 0.5424, 0.7468], ["O", 0.4786, 0.0044, 0.6176], ["O", 0.3335, 0.6358, 0.964], ["Ga", 0.9929, 0.7358, 0.7763], ["O", 0.5741, 0.2018, 0.6675], ["N", 0.942, 0.3475, 0.7548], ["Ga", 0.6944, 0.4977, 0.7508], ["O", 0.6497, 0.4836, 0.6626], ["O", 0.8576, 0.8366, 0.9096], ["O", 0.9972, 0.3833, 0.8191], ["O", 0.3251, 0.4818, 0.9158], ["O", 0.0028, 0.0352, 0.6223], ["Ga", 0.0291, 0.6783, 0.6416], ["Si", 0.8607, 0.6137, 0.8368], ["Ga", 0.0153, 0.0337, 0.7605], ["O", 0.1775, 0.8572, 0.7185], ["O", 0.1028, 0.9333, 0.7757], ["Ga", 0.5406, 0.7891, 0.6863]]}, "definitions": "The barrier for holes is the channel's valence edge less the insulator's, and that for electrons is the insulator's conduction edge less the channel's. By our own rule, the glass's valence edge passes over one filled level for every 20 anions, which in oxides usually puts it 0.2 to 0.7 eV under the highest, and with nitrogen can put it further. Its conduction edge passes over up to as many empty levels that are spread over fewer than ten atoms.", "run_times": ["r²SCAN and HSE06 on the channel's crystal (8 atoms): 8 s on 16 vCPUs (Intel Xeon).", "melt, quench and vibrations of the glass with PET-MAD, 6 runs (127 atoms): 2,746 to 3,170 s each on 4 vCPUs (AMD EPYC).", "r²SCAN relaxation of the glass in the DFT code, 6 runs (127 atoms): 212 to 664 s each on 16 vCPUs (Intel Xeon).", "levels of the glass in the DFT code, once with HSE06 and twice with dielectric-dependent PBE0, 6 runs (127 atoms): 625 to 911 s each on 16 vCPUs (Intel Xeon).", "melt and quench of the insulator on the channel with PET-MAD, 10 runs (298 atoms): 1,066 to 2,750 s each on 16 vCPUs (AMD EPYC, Intel Xeon).", "r²SCAN relaxation of the stack in the DFT code, 10 runs (394 atoms): 222 to 435 s each on 16 vCPUs (Intel Xeon)."]}